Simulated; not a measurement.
{"material": "TiN(001) on TeO₂(101) (paratellurite structure)", "family": "metal films on ceramics with which they would react", "design": {"metal": "TiN(001)", "substrate": "TeO2(101)"}, "interface": "TiN(001) on TeO₂(101) (paratellurite structure)", "metal_structure": "rock salt", "model": "A clean film on a clean face, at 0 K. It is strained to a common cell with at least six of its atoms to a layer, and never to a smaller one or a multiple of that, even where the two lattices match, so it usually meets the face at many different sites. The work of adhesion is the work to part them, or twice the metal's surface energy if that is less. The contact angle follows from it by the Young–Dupré equation.", "method": "r²SCAN+rVV10 with PAW at 450 eV, in the DFT code. The learned potential PET-MAD searched for the face's reconstruction and the film's placing, and DFT relaxed the lowest that it found, with the ceramic's lower half held and the film's outer layers rigid. There is no dipole correction. Each material's crystal and surface energy, and an insulator's band edges, were calculated once beforehand, and aren't among this design's timed runs.", "check_against_measurements": {"summary": "This method failed its check. On 45 pairs that would react, changes in the work of adhesion were 1.3 J/m² from those of liquid drops, mostly read at second hand, where 0.45 was allowed and predicting none gives 0.94. Under half of the large changes had the right sign. The drops' works were divided by 0.78, for temperature. A real drop lies on the products of its reaction, while this film lies on the unreacted crystal. The angle was not scored, and the height and any barrier are unchecked.", "properties": {}}, "known_limit": "The work to part is the strained film's, while the metal's surface energy is the unstrained one. The contact angle, the cap on the work of adhesion and any interface energy therefore mix the two, and may be biased where the strain changes the film's area by over 5%, as it does in this cell. The size of that bias wasn't calculated.", "warnings": ["The film is perfectly ordered, and none of its elements is let gather at a face. Its contact angle is only formal."], "caution": "Some of these results are doubtful; see the notes after them.", "work_of_adhesion_J_per_m2": 1.3, "work_to_part_J_per_m2": 1.3, "work_to_part_before_sides_relax_J_per_m2": 3.8, "work_to_part_by_PET_MAD_J_per_m2": 0.78, "given_back_as_sides_relax_J_per_m2": {"film": 0.49, "ceramic": 2.02}, "contact_angle_degrees": 106, "metal_surface_energy_J_per_m2": 1.78, "ceramic_surface_energy_mean_of_both_faces_J_per_m2": 0.53, "first_layer_above_highest_ceramic_atom_angstrom": 1.88, "first_layer_to_nearest_ceramic_atom": {"N–Te": {"least_angstrom": 2.33, "mean_angstrom": 3.28, "film_atoms": 9, "film_atoms_near_the_least": 2, "near_means_within_angstrom": 0.35}, "N–O": {"least_angstrom": 2.79, "mean_angstrom": 2.9, "film_atoms": 9, "film_atoms_near_the_least": 9, "near_means_within_angstrom": 0.35}, "Ti–Te": {"least_angstrom": 2.76, "mean_angstrom": 3.28, "film_atoms": 9, "film_atoms_near_the_least": 2, "near_means_within_angstrom": 0.35}, "Ti–O": {"least_angstrom": 1.87, "mean_angstrom": 2.51, "film_atoms": 9, "film_atoms_near_the_least": 6, "near_means_within_angstrom": 0.35}}, "in_the_top_angstrom_of_a_cell_of_the_bare_face": "3 O and 2 Te", "area_angstrom2": 86.3, "film_principal_strains": [0.0683, 0.005], "angle_as_laid_between_film_shortest_in_plane_bond_and_face_shortest_repeat_degrees": 43.2, "k_mesh": [3, 3, 1], "electron_barrier_with_HSE06_edges_eV": 1.37, "ceramic_HSE06_gap_on_its_mesh_eV": 4.25, "barrier_range_over_the_middle_atoms_eV": 1.0, "barrier_definition": "The bulk's HSE06 conduction edge, lined up on the electrostatic potential at the slab's middle atoms, less the slab's r²SCAN+rVV10 Fermi level. The range is the span of those atoms' line-ups. That span is between single sites of a thin, relaxed slab, and isn't the mean's error. In 173 test designs the innermost atoms alone moved the mean by at most about 0.25 eV.", "bulk_HSE06_and_r2SCAN_edges_seconds_on_16_CPUs": 32, "crystals": ["TeO₂ is indexed in P41212, with a = 4.788 Å, c = 7.630 Å, as DFT relaxed it. It started from the Crystallography Open Database's entry 1530871, which PET-MAD relaxed first."], "structure_relaxed_by_PET_MAD": {"cell_angstrom": [[-9.008, 0.0, 0.0], [0.0, -9.575, 0.0], [0.0, 0.0, 30.662]], "elements": ["Te", "Te", "O", "O", "O", "O", "O", "O", "Te", "Te", "O", "O", "O", "O", "Te", "Te", "O", "O", "O", "O", "O", "O", "Te", "Te", "Te", "Te", "O", "O", "O", "O", "O", "O", "Te", "Te", "O", "O", "O", "O", "Te", "Te", "O", "O", "O", "O", "O", "O", "Te", "Te", "Te", "Te", "O", "O", "O", "O", "O", "O", "Te", "Te", "O", "O", "O", "O", "Te", "Te", "O", "O", "O", "O", "O", "O", "Te", "Te", "Ti", "Ti", "Ti", "Ti", "Ti", "Ti", "Ti", "Ti", "Ti", "N", "N", "N", "N", "N", "N", "N", "N", "N", "Ti", "Ti", "Ti", "Ti", "Ti", "Ti", "Ti", "Ti", "Ti", "N", "N", "N", "N", "N", "N", "N", "N", "N", "Ti", "Ti", "Ti", "Ti", "Ti", "Ti", "Ti", "Ti", "Ti", "N", "N", "N", "N", "N", "N", "N", "N", "N", "Ti", "Ti", "Ti", "Ti", "Ti", "Ti", "Ti", "Ti", "Ti", "N", "N", "N", "N", "N", "N", "N", "N", "N"], "positions_angstrom": [[-6.805, -4.748, 5.586], [-6.805, -9.536, 5.586], [-8.862, -0.725, 5.708], [-8.862, -5.512, 5.708], [-5.053, -3.915, 5.5], [-5.053, -8.702, 5.5], [-2.329, -4.086, 5.995], [-2.329, -8.874, 5.995], [-3.59, -2.725, 6.303], [-3.59, -7.512, 6.303], [-7.541, -3.389, 6.652], [-7.541, -8.177, 6.652], [-6.134, -1.076, 7.036], [-6.134, -5.863, 7.036], [-0.887, -0.204, 7.188], [-0.887, -4.992, 7.188], [-2.133, -1.604, 7.422], [-2.133, -6.391, 7.422], [-8.699, -1.649, 8.345], [-8.699, -6.436, 8.345], [-4.24, -3.116, 8.042], [-4.24, -7.904, 8.042], [-6.954, -2.284, 8.329], [-6.954, -7.071, 8.329], [-3.885, -4.686, 9.475], [-3.885, -9.474, 9.475], [-6.538, -0.68, 9.624], [-6.538, -5.468, 9.624], [-2.103, -4.131, 9.65], [-2.103, -8.919, 9.65], [-8.51, -3.682, 10.205], [-8.51, -8.469, 10.205], [-0.969, -2.509, 10.493], [-0.969, -7.296, 10.493], [-4.771, -3.546, 10.691], [-4.771, -8.334, 10.691], [-3.526, -1.044, 11.354], [-3.493, -5.82, 11.335], [-7.179, -0.111, 11.326], [-7.191, -4.942, 11.328], [-8.691, -1.238, 11.651], [-8.654, -6.085, 11.647], [-6.179, -1.8, 12.275], [-6.106, -6.597, 12.185], [-1.602, -3.069, 12.214], [-1.71, -7.851, 12.136], [-4.38, -2.321, 12.44], [-4.298, -7.183, 12.341], [-1.4, -4.707, 13.552], [-1.184, -9.658, 13.344], [-4.09, -1.158, 14.355], [-4.249, -6.271, 14.352], [-8.577, -3.977, 13.816], [-8.504, -8.626, 13.258], [-6.233, -4.417, 15.111], [-6.093, -8.909, 14.266], [-7.522, -3.056, 15.146], [-7.406, -7.527, 14.458], [-2.42, -3.88, 14.804], [-1.996, -8.475, 14.683], [-0.478, -1.242, 14.71], [-0.56, -6.132, 15.022], [-4.558, 0.237, 15.548], [-4.451, -5.357, 15.965], [-5.718, -0.606, 16.798], [-5.682, -6.621, 16.777], [-2.796, -0.343, 16.948], [-2.942, -6.579, 16.795], [-8.491, -3.501, 16.729], [-8.259, -8.302, 15.947], [-1.233, -1.643, 16.686], [-1.186, -7.49, 16.178], [-8.715, -13.246, 18.827], [-8.784, -9.885, 18.93], [-8.817, -16.328, 19.019], [-5.78, -13.128, 19.032], [-5.844, -10.05, 18.742], [-5.847, -16.362, 18.745], [-11.833, -13.145, 19.014], [-11.869, -9.749, 18.88], [-11.831, -16.238, 18.879], [-10.335, -11.583, 18.924], [-10.327, -8.323, 18.927], [-10.292, -14.716, 18.872], [-7.288, -11.549, 18.895], [-7.333, -8.359, 18.863], [-7.308, -14.751, 18.883], [-4.322, -11.611, 18.926], [-4.313, -8.336, 18.884], [-4.301, -14.671, 18.889], [-10.293, -14.715, 20.974], [-10.289, -11.537, 20.958], [-10.348, -8.335, 20.987], [-7.312, -14.749, 20.977], [-7.331, -11.524, 20.963], [-7.267, -8.36, 20.962], [-4.32, -14.788, 20.982], [-4.312, -11.479, 20.979], [-4.335, -8.324, 20.965], [-8.799, -13.139, 20.914], [-8.817, -9.938, 20.934], [-8.811, -16.331, 20.964], [-5.806, -13.136, 20.967], [-5.808, -9.943, 20.918], [-5.813, -16.334, 20.916], [-11.814, -13.132, 20.96], [-11.824, -9.924, 20.952], [-11.82, -16.31, 20.948], [-8.813, -13.132, 23.05], [-8.813, -9.94, 23.05], [-8.813, -16.324, 23.05], [-5.81, -13.132, 23.05], [-5.81, -9.94, 23.05], [-5.81, -16.324, 23.05], [-11.815, -13.132, 23.05], [-11.815, -9.94, 23.05], [-11.815, -16.324, 23.05], [-10.314, -11.536, 23.05], [-10.314, -8.344, 23.05], [-10.314, -14.728, 23.05], [-7.312, -11.536, 23.05], [-7.312, -8.344, 23.05], [-7.312, -14.728, 23.05], [-4.309, -11.536, 23.05], [-4.309, -8.344, 23.05], [-4.309, -14.728, 23.05], [-10.314, -14.728, 25.162], [-10.314, -11.536, 25.162], [-10.314, -8.344, 25.162], [-7.312, -14.728, 25.162], [-7.312, -11.536, 25.162], [-7.312, -8.344, 25.162], [-4.309, -14.728, 25.162], [-4.309, -11.536, 25.162], [-4.309, -8.344, 25.162], [-8.813, -13.132, 25.162], [-8.813, -9.94, 25.162], [-8.813, -16.324, 25.162], [-5.81, -13.132, 25.162], [-5.81, -9.94, 25.162], [-5.81, -16.324, 25.162], [-11.815, -13.132, 25.162], [-11.815, -9.94, 25.162], [-11.815, -16.324, 25.162]]}, "structure_relaxed_by_DFT": {"cell_angstrom": [[-9.008, 0.0, 0.0], [0.0, -9.575, 0.0], [0.0, 0.0, 30.662]], "elements": ["Te", "Te", "O", "O", "O", "O", "O", "O", "Te", "Te", "O", "O", "O", "O", "Te", "Te", "O", "O", "O", "O", "O", "O", "Te", "Te", "Te", "Te", "O", "O", "O", "O", "O", "O", "Te", "Te", "O", "O", "O", "O", "Te", "Te", "O", "O", "O", "O", "O", "O", "Te", "Te", "Te", "Te", "O", "O", "O", "O", "O", "O", "Te", "Te", "O", "O", "O", "O", "Te", "Te", "O", "O", "O", "O", "O", "O", "Te", "Te", "Ti", "Ti", "Ti", "Ti", "Ti", "Ti", "Ti", "Ti", "Ti", "N", "N", "N", "N", "N", "N", "N", "N", "N", "Ti", "Ti", "Ti", "Ti", "Ti", "Ti", "Ti", "Ti", "Ti", "N", "N", "N", "N", "N", "N", "N", "N", "N", "Ti", "Ti", "Ti", "Ti", "Ti", "Ti", "Ti", "Ti", "Ti", "N", "N", "N", "N", "N", "N", "N", "N", "N", "Ti", "Ti", "Ti", "Ti", "Ti", "Ti", "Ti", "Ti", "Ti", "N", "N", "N", "N", "N", "N", "N", "N", "N"], "positions_angstrom": [[-6.805, -4.748, 5.586], [-6.805, -9.536, 5.586], [-8.862, -0.725, 5.708], [-8.862, -5.512, 5.708], [-5.053, -3.915, 5.5], [-5.053, -8.702, 5.5], [-2.329, -4.086, 5.995], [-2.329, -8.874, 5.995], [-3.59, -2.725, 6.303], [-3.59, -7.512, 6.303], [-7.541, -3.389, 6.652], [-7.541, -8.177, 6.652], [-6.134, -1.076, 7.036], [-6.134, -5.863, 7.036], [-0.887, -0.204, 7.188], [-0.887, -4.992, 7.188], [-2.133, -1.604, 7.422], [-2.133, -6.391, 7.422], [-8.699, -1.649, 8.345], [-8.699, -6.436, 8.345], [-4.24, -3.116, 8.042], [-4.24, -7.904, 8.042], [-6.954, -2.284, 8.329], [-6.954, -7.071, 8.329], [-3.885, -4.686, 9.475], [-3.885, -9.474, 9.475], [-6.538, -0.68, 9.624], [-6.538, -5.468, 9.624], [-2.103, -4.131, 9.65], [-2.103, -8.919, 9.65], [-8.51, -3.682, 10.205], [-8.51, -8.469, 10.205], [-0.969, -2.509, 10.493], [-0.969, -7.296, 10.493], [-4.771, -3.546, 10.691], [-4.771, -8.334, 10.691], [-3.575, -1.041, 11.359], [-3.49, -5.824, 11.266], [-7.186, -0.166, 11.339], [-7.206, -4.935, 11.309], [-8.638, -1.329, 11.536], [-8.651, -6.101, 11.625], [-6.193, -1.834, 12.213], [-6.124, -6.57, 12.062], [-1.556, -3.043, 12.196], [-1.736, -7.825, 12.113], [-4.407, -2.328, 12.447], [-4.33, -7.122, 12.336], [-1.098, -4.704, 13.743], [-1.384, -9.686, 13.213], [-4.425, -1.31, 14.405], [-4.567, -5.956, 14.178], [-8.215, -4.046, 14.322], [-8.626, -8.768, 13.264], [-6.382, -3.503, 16.633], [-6.155, -8.785, 14.016], [-7.617, -2.63, 15.496], [-7.54, -7.515, 14.268], [-2.305, -4.044, 14.915], [-2.498, -8.828, 14.399], [-0.684, -1.354, 14.616], [-0.685, -6.375, 14.761], [-4.627, 0.295, 15.404], [-4.442, -5.329, 15.937], [-5.969, -0.362, 16.666], [-5.862, -6.43, 16.639], [-3.26, -0.244, 16.862], [-3.133, -6.509, 16.722], [-9.04, -3.044, 16.721], [-8.146, -8.225, 15.901], [-1.6, -1.507, 16.491], [-0.99, -7.49, 16.4], [-9.114, -13.032, 18.747], [-9.139, -9.767, 18.803], [-9.16, -16.006, 18.809], [-6.132, -12.9, 18.651], [-6.218, -9.792, 18.518], [-6.176, -16.238, 18.569], [-12.142, -12.957, 18.863], [-12.311, -9.602, 18.753], [-12.155, -16.071, 18.742], [-10.676, -11.404, 18.797], [-10.733, -8.188, 18.799], [-10.646, -14.502, 18.758], [-7.657, -11.309, 18.756], [-7.667, -8.169, 18.727], [-7.708, -14.571, 18.761], [-4.675, -11.413, 18.803], [-4.693, -8.152, 18.768], [-4.617, -14.478, 18.733], [-10.64, -14.534, 20.843], [-10.665, -11.314, 20.82], [-10.692, -8.146, 20.816], [-7.629, -14.552, 20.828], [-7.64, -11.344, 20.809], [-7.66, -8.156, 20.799], [-4.696, -14.55, 20.809], [-4.704, -11.32, 20.818], [-4.715, -8.15, 20.835], [-9.154, -12.943, 20.776], [-9.172, -9.746, 20.782], [-9.168, -16.138, 20.806], [-6.164, -12.945, 20.752], [-6.18, -9.75, 20.759], [-6.169, -16.138, 20.735], [-12.17, -12.945, 20.791], [-12.193, -9.736, 20.797], [-12.18, -16.119, 20.787], [-9.173, -12.942, 22.885], [-9.173, -9.75, 22.885], [-9.173, -16.133, 22.885], [-6.17, -12.942, 22.885], [-6.17, -9.75, 22.885], [-6.17, -16.133, 22.885], [-12.176, -12.942, 22.885], [-12.176, -9.75, 22.885], [-12.176, -16.133, 22.885], [-10.674, -11.346, 22.885], [-10.674, -8.154, 22.885], [-10.674, -14.538, 22.885], [-7.672, -11.346, 22.885], [-7.672, -8.154, 22.885], [-7.672, -14.538, 22.885], [-4.669, -11.346, 22.885], [-4.669, -8.154, 22.885], [-4.669, -14.538, 22.885], [-10.674, -14.538, 24.998], [-10.674, -11.346, 24.998], [-10.674, -8.154, 24.998], [-7.672, -14.538, 24.998], [-7.672, -11.346, 24.998], [-7.672, -8.154, 24.998], [-4.669, -14.538, 24.998], [-4.669, -11.346, 24.998], [-4.669, -8.154, 24.998], [-9.173, -12.942, 24.998], [-9.173, -9.75, 24.998], [-9.173, -16.133, 24.998], [-6.17, -12.942, 24.998], [-6.17, -9.75, 24.998], [-6.17, -16.133, 24.998], [-12.176, -12.942, 24.998], [-12.176, -9.75, 24.998], [-12.176, -16.133, 24.998]]}, "notes_on_the_results": {"warnings": ["The ceramic's top, from which the height is taken, is at its highest O, and 0.54 Å above the bare face's. Of the atoms in its outer 1 Å, 6 of 7 O have risen by 0.40 to 2.24 Å, 4 of 5 Te have risen by 0.18 to 0.87 Å, 1 of 7 O has sunk by 0.20 Å and 1 of 5 Te has sunk by 0.11 Å.", "The ceramic itself would cleave for less than the work of adhesion, at 1.06 J/m².", "By PET-MAD's energies of known phases, these two would react, by 0.61 eV an atom. This is their contact before any new phase has grown."]}, "run_times": ["search of a film's placings with PET-MAD (144 atoms): 184 s on 16 vCPUs (Intel Xeon).", "r²SCAN+rVV10 relaxation of a slab, 6 runs (72 to 144 atoms): 59 to 2,123 s each on 16 vCPUs (AMD EPYC, Intel Xeon).", "r²SCAN+rVV10 levels of a slab (144 atoms): 77 s on 16 vCPUs (AMD EPYC)."]}